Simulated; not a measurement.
{"formula": "Y2ScIn3Se6", "space_group": "C2/m", "property": "Seebeck coefficient against doping and temperature", "of": {"carriers": "electrons"}, "method": {"name": "Boltzmann equation at a constant relaxation time, on r²SCAN's bands with spin–orbit coupling and without rVV10", "program": "The DFT code and BoltzTraP2 26.3.1", "known_error": "In our tests on 18 doped crystals with gaps under 1 eV in r²SCAN, it missed 76 measured coefficients by 24 μV/K in the median, and nine in ten by under 100."}, "notes": ["BoltzTraP2 interpolated the bands from 538 k-points that symmetry leaves distinct, and misses further points near the edges by about 1 meV.", "Each mass is that of one parabolic band with as many electrons and the same conductivity or Seebeck coefficient. Those are of the electrons alone, and count the undoped crystal's own among them.", "The values without an axis are for grains of all orientations side by side. In so low a symmetry the axes are the conductivity's principal ones, which are found anew at each doping and temperature.", "While one sign of carrier conducts, the coefficient depends on how the relaxation time changes with energy, and not on its length. The second set of values has scattering in proportion to the density of states, which in doped crystals missed measurements by more, nearly always falling short, and sometimes had the wrong sign.", "The highest power factor is sought among the dopings of 10¹⁷ to 10²¹ per cm³ that give the coefficient the carriers' own sign, and leave the Fermi level within 0.5 eV of the gap.", "Doping only moves the Fermi level in the static crystal's bands, which is crude at 10²¹ per cm³. Phonon drag and polarons are left out, and whether the crystal can be so doped or so heated isn't calculated."], "caution": "Some of these results are doubtful; see the notes after them.", "structure": {"cell": {"a": 7, "b": 12.108, "c": 7.991, "beta": 106.92}, "sites": [["Y", "4g", 0, 0.3336, 0], ["Sc", "2a", 0, 0, 0], ["In", "2d", 0, 0.5, 0.5], ["In", "4h", 0, 0.1699, 0.5], ["Se", "4i", 0.251, 0, 0.7898], ["Se", "8j", 0.2286, 0.1601, 0.2053]], "relaxed_in": "r²SCAN+rVV10", "starting_structure": "a calculated one from the Alexandria database"}, "values": {"net_doping_per_cm3": [1e+18, 1e+19, 1e+20, 1e+21], "seebeck_coefficient_microvolt_per_K": {"300 K": [-657, -459, -263, -82], "600 K": [-624, -526, -329, -138], "900 K": [170, -381, -368, -177]}, "seebeck_coefficient_with_scattering_by_density_of_states_microvolt_per_K": {"300 K": [-600, -403, -217, -62], "600 K": [413, -438, -293, -107], "900 K": [365, 391, -242, -140]}, "seebeck_coefficient_by_axis_microvolt_per_K": {"best conducting": {"300 K": [-657, -458, -262, -77], "600 K": [-676, -520, -322, -129], "900 K": [395, -471, -360, -167]}, "second": {"300 K": [-659, -461, -266, -85], "600 K": [-678, -528, -331, -138], "900 K": [-32, -472, -369, -176]}, "third": {"300 K": [-645, -448, -260, -140], "600 K": [42, -580, -403, -224], "900 K": [-13, 170, -425, -254]}}, "conductivity_over_relaxation_time_1e18_per_ohm_m_s": {"300 K": [0.029, 0.29, 2.9, 24], "600 K": [0.026, 0.24, 2.3, 20], "900 K": [0.21, 0.24, 1.9, 17]}, "conductivity_over_relaxation_time_by_axis_1e18_per_ohm_m_s": {"best conducting": {"300 K": [0.047, 0.47, 4.6, 38], "600 K": [0.038, 0.36, 3.6, 30], "900 K": [0.29, 0.32, 2.8, 25]}, "second": {"300 K": [0.038, 0.38, 3.8, 33], "600 K": [0.033, 0.31, 3.1, 27], "900 K": [0.17, 0.29, 2.6, 23]}, "third": {"300 K": [0.0025, 0.025, 0.23, 2.0], "600 K": [0.0057, 0.026, 0.26, 2.9], "900 K": [0.16, 0.1, 0.32, 3.3]}}, "undoped_seebeck_coefficient_microvolt_per_K": {"600 K": 331, "900 K": 236}, "undoped_seebeck_coefficient_with_scattering_by_density_of_states_microvolt_per_K": {"600 K": 528, "900 K": 346}, "undoped_seebeck_coefficient_by_axis_microvolt_per_K": {"best conducting": {"600 K": 567, "900 K": 387}, "second": {"600 K": 81, "900 K": 76}, "third": {"600 K": 118, "900 K": 93}}, "undoped_conductivity_over_relaxation_time_1e18_per_ohm_m_s": {"600 K": 0.017, "900 K": 0.24}, "undoped_conductivity_over_relaxation_time_by_axis_1e18_per_ohm_m_s": {"best conducting": {"600 K": 0.025, "900 K": 0.36}, "second": {"600 K": 0.013, "900 K": 0.18}, "third": {"600 K": 0.012, "900 K": 0.18}}, "undoped_carriers_of_each_sign_per_cm3": {"600 K": 1.2e+17, "900 K": 1.9e+18}, "fermi_level_above_the_conduction_band_bottom_eV": {"300 K": [-0.13, -0.07, -0.01, 0.09], "600 K": [-0.32, -0.2, -0.08, 0.07], "900 K": [-0.46, -0.35, -0.17, 0.03]}, "conductivity_mass_in_electron_masses": {"300 K": [0.97, 0.97, 0.98, 1.2], "600 K": [1.2, 1.2, 1.2, 1.4], "900 K": [1.5, 1.5, 1.5, 1.7]}, "seebeck_mass_in_electron_masses": {"300 K": [3.6, 3.6, 3.5, 2.9], "600 K": [3.0, 3.0, 3.0, 2.7], "900 K": [2.8, 2.8, 2.7, 2.6]}, "highest_power_factor_over_relaxation_time_1e10_W_per_m_K2_s": {"300 K": 25, "600 K": 41, "900 K": 53}, "doping_at_that_power_factor_per_cm3": {"300 K": 3e+20, "600 K": 6e+20, "900 K": 9e+20}, "seebeck_coefficient_at_that_power_factor_microvolt_per_K": {"300 K": -169, "600 K": -180, "900 K": -183}, "gap_of_these_bands_eV": 0.66}, "ground_state": {"method": "r²SCAN+rVV10", "program": "dft", "energy_above_hull_meV_per_atom": 39, "magnetic_order": "none"}, "notes_on_the_results": {"notes": ["The undoped crystal's own electrons and holes change the coefficient by 10 μV/K or more up to 10¹⁸ per cm³ at 600 K and up to 10¹⁹ at 900 K, and the second set's often at heavier doping and lower temperature too. Those values, of which some even have their sign reversed, hang on the gap, and on giving electrons and holes the same relaxation time. r²SCAN usually makes a gap too narrow. HSE06 gives these bands a gap of 0.95 eV.", "The bands have a gap of 0.66 eV, against a gap of 0.67 eV without spin–orbit coupling.", "Within 0.3 eV of their bottom, the conduction bands have minima at the zone-boundary point k = (0, 1, 0.5) (one valley), at the zone-boundary point k = (0.5, 0.5, −0.5) (2 valleys, 0.01 eV higher), at the zone-boundary point k = (0, 1, 0) (one valley, 0.13 eV higher), at the zone-boundary point k = (0.5, 0.5, −0.5) (2 valleys, 0.15 eV higher) and further off at other points. Here k is in the reciprocal axes of the conventional cell. Valleys with a barrier of under 15 meV between them count as one.", "The undoped values hang on the gap, and the coefficient above all on the assumption that electrons and holes have the same relaxation time. At 300 K the gap is too wide for the sums to give them.", "The remaining notes are on the crystal's structure and ground state.", "At its size, the gap in r²SCAN+rVV10 is typically 20 to 40% too narrow, by our tests, and can be under half the real one."]}, "run_times": {"this_property": ["r²SCAN single point, 2 runs (12 atoms): 11 s (30 k-points) and 22 s (108 k-points) on 4 vCPUs (AMD EPYC).", "r²SCAN single point with band energies, 2 runs (12 atoms, 84 k-points): 9 s (bands at 53 k-points) and 19 s (bands at 136 k-points) on 16 vCPUs (AMD EPYC).", "r²SCAN+SOC single point with band energies, 5 runs (12 atoms, 63 k-points): from 29 s (bands at 63 k-points) to 97 s (bands at 133 k-points) on 16 vCPUs, summing to 5.2 min.", "BoltzTraP2, band interpolation and Boltzmann transport (12 atoms, 8 bands, 538 irreducible k-points): 13 s on 4 vCPUs (Intel Xeon).", "BoltzTraP2, band interpolation and search for valleys (12 atoms, 8 bands, 538 irreducible k-points): 11 s on 4 vCPUs (Intel Xeon).", "Together these used 95 vCPU-minutes."]}}